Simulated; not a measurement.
{"formula": "V4InC2P", "space_group": "P-6m2", "property": "electric field gradients and quadrupole couplings", "method": {"name": "r²SCAN", "program": "dft", "known_error": "In our tests on 74 crystals, 83 quadrupole couplings of various elements lay typically 10% from the measured ones, and within 25% four times in five, though small ones can be far off."}, "notes": ["The gradients are for atoms at rest. Vzz is the tensor's principal value of largest size. A coupling is the size of eQVzz/h, for the isotope's tabulated quadrupole moment Q (Stone, IAEA, INDC(NDS)-0833, 2021). A site's number counts its element's sites in the structure's order.", "Spin–orbit coupling is left out, which can move the gradients at and beside In. In our tests it moved some heavy elements' by next to nothing, and Bi's in Bi₂Se₃ by over half."], "caution": "Some of these results are doubtful; see the notes after them.", "values": {"sites": {"V1": {"Vzz_1e21_V_per_m2": -0.88, "asymmetry": 0.0, "isotope": "51V", "quadrupole_coupling_size_MHz": 1.11, "highest_NQR_line_MHz": 0.238}, "V2": {"Vzz_1e21_V_per_m2": 1.79, "asymmetry": 0.0, "isotope": "51V", "quadrupole_coupling_size_MHz": 2.25, "highest_NQR_line_MHz": 0.481}, "In": {"Vzz_1e21_V_per_m2": -19.5, "asymmetry": 0.0, "Vzz_axis": "along c", "isotope": "115In", "quadrupole_coupling_size_MHz": 364, "highest_NQR_line_MHz": 60.6}, "C": {"Vzz_1e21_V_per_m2": 0.24, "asymmetry": 0.0}, "P": {"Vzz_1e21_V_per_m2": -3.52, "asymmetry": 0.0}}}, "structure": {"cell": {"a": 3.03, "c": 12.197}, "sites": [["V", "2g", 0, 0, 0.3665], ["V", "2h", "1/3", "2/3", 0.1912], ["In", "1a", 0, 0, 0], ["C", "2i", "2/3", "1/3", 0.273], ["P", "1d", "1/3", "2/3", 0.5]], "relaxed_in": "r²SCAN", "starting_structure": "a calculated one from the Open Quantum Materials Database"}, "ground_state": {"method": "r²SCAN", "program": "dft", "energy_above_hull_meV_per_atom": 40, "magnetic_order": "none"}, "notes_on_the_results": {"notes": ["By Löwdin's projections, In's p orbital along the axis of Vzz holds 1.03 electrons, and the two across it 0.67 each on average. These counts move charge from anions to cations, so they compare only between sites with like neighbours, and to about 0.03 electron. In our tests such counts followed large changes of a gradient, but not always those of about 10%.", "At V1, V2, C and P, a coarser mesh of k-points may change the gradient by up to a quarter, or by 0.04 × 10²¹ V/m² where it is small."]}, "run_times": {"this_property": ["r²SCAN single point with electric field gradients (8 atoms, 5,103 k-points): 16 s on 16 vCPUs (AMD EPYC).", "r²SCAN single point with electric field gradients (8 atoms, 2,646 k-points): 39 s on 4 vCPUs (AMD EPYC).", "r²SCAN single point (8 atoms, 1,024 k-points): 21 s on 4 vCPUs (AMD EPYC).", "Together these used 8.3 vCPU-minutes."]}}